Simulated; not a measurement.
{"film": "amorphous In–Zn oxide (In:Zn = 1:1)", "defect": "one H in an oxygen vacancy", "series": "Single H atoms in oxygen vacancies in amorphous In–Zn oxide (In:Zn = 1:1), from site to site", "method": "Plane-wave PAW DFT in our DFT code, at the one k-point (¼, ¼, ¼) and at the film's own fixed lattice. r²SCAN found the structures, with the middle of a smooth cutoff at 330 eV in the searches and then at 540 eV. HSE06, DD-PBE0 and HISS are single points at those structures, at 510 eV. DD-PBE0 has 1/ε∞ = 0.248 of exact exchange, by the film's calculated ε∞, and HISS is a double range-separated hybrid. An even number of electrons was relaxed without spin, and then tested for a lower magnetic state in r²SCAN, but in the hybrids only at saddles with a narrow gap. \"HSE06, relaxed\" is no single point, but has each structure converged again in HSE06. At each charge DFT relaxed starting structures about the site, and for a full shell that stayed there a learned potential proposed more. The lowest form at the site was taken, which needn't be the lowest in the cell. Where hops were searched, it then settled, step by step, into any lower minimum that it reaches with its electrons kept, either over less than 0.2 eV or, if that minimum is no hop away, by a way no higher than its lowest hop. Values are for the settled form unless they say otherwise. Only forms with the H on metal were searched, and a hydroxyl beside trapped electrons may lie lower. Further electrons count as the defect's if a metal within 4.2 Å of the H has a good share of them, so their trap may be a new bond beside it. Some starts at −1 moved metals or an O by 1 to 3 Å to make room for one, and how fast such a form arises is unknown. The learned potential followed up only the first round of those starts, and only where that gave a new or lower form. A formation energy has the Fermi level at the conduction edge, counts O from ½O₂ and H from ½H₂ at rest, and has Kumagai and Oba's correction for a charge's images. A level (q/q′) is the Fermi level at which those charges tie. Levels are counted from the same method's conduction edge in the perfect cell, with its atoms at rest, so a negative one is in the gap and a positive one in the band. That edge is at Γ, from a 2×2×2 mesh. Electrons that spread over more than a quarter of the atoms are the band's, and give no value. Atoms' shares and charges, lengths and harmonic wavenumbers are r²SCAN's. A free energy adds the ideal gas and three modes for each atom that comes or goes, and no other change in the film's vibrations or edges. To see whether the glass itself had relaxed, each full shell's form was undone, with any missing O put back in the best of up to 25 holes. A form one hop away wasn't, and may include such a gain. It's the end of one of the lowest few hops, and others may end lower. In, Ga and Zn count as bonded to O within 2.65, 2.35 and 2.5 Å, and to H within 2.45, 2.2 and 2.25. A bond to O is broken or made if it passes that by 0.15 Å on both sides. Coordinates are in Å from the O, the vacant site, the H or the middle of two H.", "film's_making": "The film is modelled by 7 cubic, periodic and stoichiometric cells of 162 atoms, with no surface and no hydrogen of their own. A learned potential cooled each from a melt, at 10 K/ps from 1,900 to 700 K, at no pressure. 5 more of this film's cells were dropped for beginning to crystallise. r²SCAN relaxed the cells to zero pressure, though a cube keeps a shear stress of about 1 GPa, and aged them: it put a vacancy (neutral, and +2) or a proton at each O, or a hydride beside each metal atom, relaxed, undid that and relaxed again, and kept any form that was over 0.04 eV lower with no O–O or metal–metal bond. A wider search can still find lower ones. A sputtered or ALD film isn't made so, and its structure may differ.", "known_errors": "At 34 sites r²SCAN's search was repeated with twice the effort and another seed. Of their 60 forms, 49 kept their energy within 0.05 eV. Seven came out lower, by up to 0.4 eV (about 30% of r²SCAN's gap), and four higher, by up to 0.75. Forms in five compositions were relaxed again in cells eight times as large, in r²SCAN at the lower cutoff and with no new search. Some bare vacancies then gave their electrons to the band, and fell by 0.4 to 1.5 eV (30% of r²SCAN's gap or more), so the small cell can hold forms that a film wouldn't. They were all three neutral ones whose filled level lay within 0.3 eV of the conduction edge, three of 13 from there to 0.7, and seven of nine at +1 within 0.6, but none of 13 deeper forms. With electrons kept at the defect, 39 levels moved by 0.05 eV (root mean square; 4% of that gap), and 81 formation energies by 0.06, but 20 others, in which more than five atoms move over 0.5 Å, by 0.18 (15%). At the same structures, 16 r²SCAN levels differed in VASP by 0.04 eV, and 40 formation energies by 0.07 (root mean squares; 3 and 5% of the gap). From each method's conduction edge, 29 levels lay on average 0.57 eV higher in r²SCAN than in the RPA with G₀W₀'s edge, and 0.40 higher in HSE06 (19 and 14% of G₀W₀'s gap). DD-PBE0's and HISS's differed from the RPA's by 2 and 5% of it (root mean squares), though their gaps are 17% wider. Those tests were made before starts that rearrange the film were added at −1. With about twice the starts, that form's energy then stayed within 0.05 eV at 11 of 16 sites, fell at two, by up to 0.7 eV (about half of r²SCAN's gap), and rose at three, by up to 0.5. In cells eight times as large, 20 forms with two electrons trapped beside one H were relaxed again too. Five of the nine whose filled level lay over r²SCAN's conduction edge or within 0.3 eV of it gave them to the band, but none of 11 deeper ones. With their electrons kept, their levels moved by 0.05 eV (root mean square; 3% of r²SCAN's gap). ", "lab_check": "We found no measured thermodynamic level or formation energy of this defect in an amorphous film, so those and their trends with composition are unchecked. In crystalline ZnO, r²SCAN makes H on an O site a shallow donor, as is observed. Five of hydrogen's harmonic wavenumbers in crystalline ZnO and In₂O₃ were 5.3% from measured ones in r²SCAN (root mean square, with the stretches' anharmonicity taken out), which just misses our bar of 5%. This defect's two were 8% low and 5% high. HSE06's gap of amorphous InGaZnO₄ is 21% under measured ones, and DD-PBE0's and HISS's are 8 to 9% over.", "cell": {"atoms": "In36 Zn36 O90", "side_Å": 12.68, "film's_density_g/cm³": 6.32}, "site": "cell 3, site 139 (In3Zn), an O that was chosen at random, apart from its cell's others", "that_O_in_the_perfect_film": {"its_metals_(and_how_many_O_each_has)": "Zn at 1.97 Å (4 O), In at 2.17 Å (6 O), In at 2.17 Å (6 O), In at 2.22 Å (5 O)", "Bader_charge_e": -1.3, "electron's_potential_energy_over_the_mean_at_O_eV": 0.01, "atoms_within_3.5_Å_xyz": "O 0.00 0.00 0.00; Zn -1.63 0.85 0.70; In -0.24 0.90 -1.96; In -0.04 -2.10 -0.54; In 2.22 0.10 0.12; O 1.81 1.48 -1.38; O 0.05 -1.15 -2.51; O -2.23 1.44 -1.19; O 0.07 -2.52 1.54; O 2.18 -1.98 -0.35; O 1.85 2.03 1.39; O -2.80 -0.54 1.42; O -1.33 1.64 2.43; Zn -1.44 -1.60 2.45; Zn 0.52 1.90 2.85; In 1.12 3.30 -0.17"}, "cell's_gap_eV": {"r²SCAN": 0.83, "HSE06": 1.87, "DD-PBE0": 2.53, "HISS": 2.76, "HSE06, relaxed": 1.94}, "calculated_static_permittivity_in_the_correction": 14.6, "charges": [{"charge": "+1", "starting_structures": "28", "hydrogen_is": "H on metal", "hydrogen": [{"nearest_O_Å": 2.665, "its_metals": "Zn at 1.73 Å (3 O), In at 2.14 Å (5 O), In at 2.23 Å (5 O)", "Bader_charge_e": -0.5}], "from_the_chosen_site_Å": 0.28, "film's_change": {"furthest_move": "In by 0.53 Å", "move_over_0.5_Å": "1 In"}, "atoms_within_3.5_Å_xyz": "H 0.00 0.00 0.00; Zn -1.36 0.82 0.68; In 0.01 0.92 -1.94; In 0.27 -2.15 -0.53; O 0.31 -1.12 -2.40; O -1.96 1.44 -1.19; O 2.03 1.34 -1.28; O 0.34 -2.47 1.53; O -2.53 -0.54 1.42; In 3.02 0.06 0.01; O -1.03 1.58 2.42; O 2.45 -1.95 -0.34; Zn -1.19 -1.60 2.48; O 2.15 1.98 1.44; O -1.86 -2.61 -0.90", "H's_wavenumbers_cm⁻¹": [1276, 874, 661], "formation_energy_eV": {"r²SCAN": 2.7, "HSE06": 2.66, "DD-PBE0": 2.96, "HISS": 3.28, "HSE06, relaxed": 2.68}, "of_which_the_images'_correction_in_r²SCAN_eV": 0.09, "a_lower_form_one_hop_away": {"hop": "from H on metal to a hydroxyl", "barrier_in_r²SCAN_eV": 1.74, "formation_energy_eV": {"r²SCAN": 2.26, "HSE06": 2.16, "DD-PBE0": 2.48, "HISS": 3.01}}, "to_add_for_a_free_energy_eV": {"for its H, against 0.05 bar of H₂": {"100 °C": 0.29, "250 °C": 0.41}, "note": "Those two gases can't be in equilibrium together. In H₂, water sets a far lower potential for O, which wasn't calculated."}}, {"charge": "0", "starting_structures": "5, of which 3 gave electrons to the conduction band", "hydrogen_is": "H on metal", "hydrogen": [{"nearest_O_Å": 2.687, "its_metals": "Zn at 1.70 Å (3 O), In at 2.06 Å (5 O)", "Bader_charge_e": -0.49}], "trapped_electrons": {"of_the_highest_filled_level": "In with 4 O has 28% (and gains 0.52 e), Zn with 4 O has 5% (and gains 0.05 e)", "closest_of_those_metals": "In–Zn at 3.26 Å, against 3.11 in the perfect film"}, "from_the_chosen_site_Å": 0.31, "film's_change": {"furthest_move": "O by 2.08 Å", "move_over_0.5_Å": "4 O and 4 Zn", "bonds_broken": "2 In–O and 7 Zn–O", "bonds_made": "8 Zn–O"}, "trapped_electrons'_Kohn–Sham_level_eV": {"r²SCAN": 0.15, "HSE06": -0.33, "DD-PBE0": -0.96, "HISS": -0.85, "HSE06, relaxed": -0.34}, "formation_energy_eV": {"r²SCAN": 5.41, "HSE06": 5.3, "DD-PBE0": 5.31, "HISS": 5.6, "HSE06, relaxed": 5.29}}, {"charge": "−1", "starting_structures": "119, of which 89 gave electrons to the conduction band, 2 went to another place or bonding and 1 trapped their charge elsewhere in the film", "hydrogen_is": "H on metal", "hydrogen": [{"nearest_O_Å": 2.652, "its_metals": "Zn at 1.67 Å (3 O), In at 2.03 Å (5 O)", "Bader_charge_e": -0.48}], "trapped_electrons": {"of_the_highest_filled_level": "In with 4 O has 12% (and gains 0.49 e), In with 5 O has 10% (and gains 0.41 e)", "closest_of_those_metals": "In–In at 2.76 Å, against 3.13 in the perfect film"}, "from_the_chosen_site_Å": 0.35, "film's_change": {"furthest_move": "O by 1.71 Å", "move_over_0.5_Å": "4 O, 3 In and 2 Zn", "bonds_broken": "6 In–O and 3 Zn–O", "bonds_made": "3 In–O and 3 Zn–O"}, "atoms_within_3.5_Å_xyz": "H 0.00 0.00 0.00; Zn -1.37 0.69 0.65; In 0.12 0.85 -1.83; In 0.27 -2.41 -0.57; O 0.22 -1.22 -2.35; O -1.99 1.36 -1.17; O 2.20 0.81 -1.43; O -2.50 -0.70 1.38; O -1.07 1.52 2.35; O 0.27 -2.70 1.50; In 2.99 -0.76 -0.39; Zn -1.15 -1.72 2.48; O 2.00 2.09 1.44; Zn 0.79 1.64 2.87; O -1.82 -2.83 -0.96", "H's_wavenumbers_cm⁻¹": [1443, 968, 537], "trapped_electrons'_Kohn–Sham_level_eV": {"r²SCAN": 0.24, "HSE06": -0.22, "DD-PBE0": -0.84, "HISS": -0.65}, "formation_energy_eV": {"r²SCAN": 5.26, "HSE06": 4.84, "DD-PBE0": 4.56, "HISS": 4.76}, "of_which_the_images'_correction_in_r²SCAN_eV": 0.07, "to_add_for_a_free_energy_eV": {"note": "Those two gases can't be in equilibrium together. In H₂, water sets a far lower potential for O, which wasn't calculated."}}], "level_(+1/−1)_from_the_conduction_edge_eV": {"r²SCAN": 1.28, "HSE06": 1.09, "DD-PBE0": 0.8, "HISS": 0.74}, "that_level_with_the_lower_forms_one_hop_away_eV": {"r²SCAN": 1.5, "HSE06": 1.34, "DD-PBE0": 1.04, "HISS": 0.87}, "stable_charge_at_the_conduction_edge,_before_any_hop": {"r²SCAN": "+1", "HSE06": "+1", "DD-PBE0": "+1", "HISS": "+1"}, "those_methods_agree_on_it": true, "formation_energy_of_this_site's_vacancy_with_no_H,_before_any_settling_elsewhere,_by_charge_eV": {"+2": {"r²SCAN": 2.82, "HSE06": 2.89, "DD-PBE0": 3.5, "HISS": 3.91, "HSE06, relaxed": 2.95}}, "energy_of_filling_it_from_H₂,_for_each_H,_with_electrons_at_the_conduction_edge_eV": {"from charge +2 to +1": {"r²SCAN": -0.12, "HSE06": -0.23, "DD-PBE0": -0.54, "HISS": -0.64, "HSE06, relaxed": -0.27}}, "notes": ["At charge 0, in r²SCAN, HSE06 and relaxed HSE06, the highest filled level lies over the conduction edge or within 0.6 eV of it, so in a larger cell the band may take its electrons.", "At charge −1, in r²SCAN and HSE06, the highest filled level lies over the conduction edge or within 0.3 eV of it, so in a larger cell the band may take its electrons.", "At charge −1, relaxing in HSE06 led to another structure, with a move of 1.2 Å, so that has no value."], "note_on_the_runs": "A run of rough relaxations has up to four, with the time of all and the steps of the longest.", "run_times": ["rough r²SCAN relaxations of a search, in our DFT code, 14 runs (162 atoms): 57 to 416 s each on 8 vCPUs (AMD EPYC).", "relaxations with a learned potential, and not DFT, 2 runs (162 atoms): 6 to 7 s each on one shared H100.", "rough r²SCAN relaxations of a search, in our DFT code, 48 runs (162 atoms): 154 to 2,025 s each on 4 vCPUs (AMD EPYC, AMD EPYC 9755, Intel Xeon).", "r²SCAN relaxation and single point, in our DFT code, 6 runs (162 atoms): 234 to 641 s each on 8 vCPUs (AMD EPYC, AMD EPYC 9755, Intel Xeon).", "single points in HSE06, DD-PBE0, HISS, with the search for lower states, in our DFT code, 3 runs (162 atoms): 45 to 141 s each on one H100.", "HSE06 relaxation and single point, in our DFT code, 3 runs (162 atoms): 26 to 53 s each on one H100.", "single points in HSE06, DD-PBE0, HISS, with the search for lower states, in our DFT code, 2 runs (162 atoms): 35 to 51 s each on one H200.", "HSE06 relaxation and single point, in our DFT code, 2 runs (162 atoms): 19 to 20 s each on one H200.", "r²SCAN force constants by finite differences, in our DFT code, 3 runs (162 atoms): 161 to 310 s each on 8 vCPUs (AMD EPYC, AMD EPYC 9755).", "the molecule O₂ in each method, in our DFT code (2 atoms): 44 s on one H200.", "the molecule H₂ in each method, in our DFT code (2 atoms): 56 s on one H200.", "single points in r²SCAN, HSE06, DD-PBE0, HISS, with the search for lower states, in our DFT code (162 atoms): 109 s on one H200.", "single points in HSE06, with the search for lower states, in our DFT code (162 atoms): 41 s on one H200."]}